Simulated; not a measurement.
{"formula": "MgTiNiRh", "space_group": "F-43m", "property": "plasma frequency and Fermi velocity", "method": {"name": "r²SCAN", "program": "The DFT code and BoltzTraP2 26.3.1", "known_error": "In our tests on 28 metals, its plasma frequencies missed the measured ones by 13% in the median and were mostly too high, most of all in the magnets Fe and FeSn, at 1.7 and 2.6 times the measured."}, "notes": ["BoltzTraP2 interpolated the bands from 120 irreducible k-points. The sums over the Fermi surface are at 300 K, without spin–orbit coupling. The plasma frequency is Drude's, unscreened. All electrons are taken to have one mean free path λ, which isn't calculated. Correlations that make electrons heavier are left out.", "These are the figures of the magnetic order that is given, and can change much with that order."], "caution": "The crystal's structure or ground state is in some doubt; see the notes after the results.", "values": {"plasma_frequency_eV": 4.48, "rms_fermi_velocity_1e5_m_per_s": 3.86, "resistivity_times_mean_free_path_1e-16_ohm_m2": 10.1, "spin_polarisation_of_current_percent": 7}, "structure": {"cell": {"a": 6.073}, "sites": [["Mg", "4a", 0, 0, 0], ["Ti", "4b", 0.5, 0.5, 0.5], ["Ni", "4c", 0.25, 0.25, 0.25], ["Rh", "4d", 0.75, 0.75, 0.75]], "relaxed_in": "r²SCAN", "starting_structure": "a calculated one from the Alexandria database"}, "ground_state": {"method": "r²SCAN", "program": "dft", "energy_above_hull_meV_per_atom": 76, "magnetic_order": "ferromagnetic"}, "notes_on_the_results": {"notes": ["The mean plasma frequency is 3.27 eV for the majority spin and 3.06 eV for the minority spin, which add in squares. In these sums the two spins have 0.30 and 0.42 states per eV and atom, with root-mean-square velocities of 4.36 and 3.45 × 10⁵ m/s. With one relaxation time, the current's spin polarisation is 7%, in favour of the majority spin.", "The remaining notes are on the crystal's structure and ground state.", "DFT often gives a metal weak moments that the real one lacks, so this one's may not be real."]}, "run_times": {"this_property": ["r²SCAN single point with band energies, 3 runs (4 atoms, 16×16×16 k-mesh, spin-polarised): from 22 s (bands at 56 k-points) to 34 s (bands at 320 k-points) on 4 vCPUs (AMD EPYC), summing to 82 s.", "BoltzTraP2, band interpolation and Boltzmann transport, 2 runs (4 atoms, 6 bands): 9 s (56 irreducible k-points) and 10 s (120 irreducible k-points) on 4 vCPUs (AMD EPYC).", "Together these used 6.7 vCPU-minutes."]}}